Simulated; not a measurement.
{"formula": "SrPb2CrF8", "space_group": "P-1", "property": "relaxed structure and formation energy", "method": {"name": "r²SCAN+U (U = 1 eV on Cr)", "program": "dft", "known_error": "On oxides and halides with a U in our tests, it missed measured formation enthalpies by 0.03 eV per atom and volumes by 1% on average. Its competing phases and elements may have used any of our builds. Put on one zero, their energies agreed within 0.13 meV per atom in nine of ten, but about one magnetic run in fifty ended in another state."}, "notes": ["A learned potential took the relaxation's first steps, and DFT finished it. No distortion of lower symmetry was looked for, except any that an order of spins or orbitals brings, so the crystal may be unstable against one.", "The values with spin–orbit coupling rest on a further run, with no atom moved and the spins started along c. All the others leave it out. In our tests on four compounds of Pb, formation energies lay 0.12 eV per atom below measured enthalpies on average without the coupling, and 0.03 below with it.", "The hull is built from a list of measured and predicted phases of these elements, in the same method. Most of those were relaxed by a learned potential and then loosely by DFT, which in a few left the potential's cell as it was.", "The energies of the metals with a U, and of O₂, F₂ and Cl₂, each have a shift that is fitted to measured formation enthalpies.", "In our tests on fluorides of Cr and Co, the method favoured the metal's higher valence by about 0.2 eV per metal atom, which bears on the energy above the hull.", "A label such as F1 counts that element's sites, in the structure's order.", "The formation energy is relative to fcc Sr (ferromagnetic in r²SCAN, unlike the real metal; the moments lower that metal by about 8 meV per Sr atom), fcc Pb, Cr's fitted energy and F₂'s fitted energy.", "Our list of phases has no other structure of this formula, so none was compared.", "In our tests on five chlorides and bromides, the gap in r²SCAN with a U was up to 1.5 eV too narrow. We have tested no fluoride, whose gap may be several eV too narrow.", "With spin–orbit coupling a gap in r²SCAN+U is usually too narrow, so it needn't be nearer the real one than the gap without.", "r²SCAN+U can choose the wrong magnetic order, or give one to a crystal that really has none."], "caution": "Some of these results are doubtful; see the notes after them.", "values": {"formation_energy_eV_per_atom": -3.003, "energy_above_hull_meV_per_atom": 62, "band_gap_eV": 2.72, "gap_is_direct": false, "least_direct_gap_eV": 2.77, "density_g_per_cm3": 6.03, "volume_Å3_per_atom": 16.2, "magnetic_order": "ferromagnetic", "kind_of_order_is_decided_in_this_method": false, "net_moment_μB_per_formula_unit": 4.0, "formation_energy_with_spin_orbit_eV_per_atom": -2.94, "band_gap_with_spin_orbit_eV": 2.41, "dimensions_of_bonding": 3, "is_polar": false, "nearest_neighbours_Å": {"Cr–F": 1.97, "Pb–F": 2.39, "Sr–F": 2.47}, "neighbours": {"Sr": "8 F (4 at 2.47, 2 at 2.50 and 2 at 2.63 Å) [SrF₈ cube]", "Pb": "8 F at 2.39 to 2.84 Å [distorted PbF₈ cube]", "Cr": "4 F (2 at 1.97 and 2 at 1.99 Å) [CrF₄ square, angles 86 to 94°]", "F1": "2 Pb at 2.39 Å and 1 Sr at 2.47 Å", "F2": "1 Cr at 1.97 Å, 1 Sr at 2.50 Å and 2 Pb at 2.73 and 2.84 Å", "F3": "1 Cr at 1.99 Å and 2 Pb at 2.50 and 2.74 Å", "F4": "2 Sr at 2.47 and 2.63 Å and 2 Pb at 2.47 and 2.55 Å"}, "shortest_distances_of_other_pairs_Å": {"Pb–Cr": 3.85, "Sr–Pb": 3.97, "Pb–Pb": 4.0}, "lowest_mixture_of_other_formulas": [{"formula": "Pb2CrF7", "space_group": "P2_1/c", "share_of_atoms": 0.625, "formation_energy_eV_per_atom": -2.793, "structure_is_from": "the Materials Project"}, {"formula": "SrF2", "space_group": "Fm-3m", "share_of_atoms": 0.188, "formation_energy_eV_per_atom": -4.254, "structure_is_from": "the Materials Project"}, {"formula": "SrCrF5", "space_group": "P2_12_12_1", "share_of_atoms": 0.146, "formation_energy_eV_per_atom": -3.578, "structure_is_by_analogy": true}, {"formula": "Pb", "share_of_atoms": 0.042}], "energy_above_that_mixture_meV_per_atom": 62}, "structure": {"cell": {"a": 4.203, "b": 5.763, "c": 8.09, "alpha": 84.47, "beta": 86.52, "gamma": 86.14}, "sites": [["Sr", "1a", 0, 0, 0], ["Pb", "2i", 0.4776, 0.4811, 0.2555], ["Cr", "1b", 0, 0, 0.5], ["F", "2i", 0.0366, 0.323, 0.7777], ["F", "2i", 0.0216, 0.1627, 0.2741], ["F", "2i", 0.3801, 0.7857, 0.4564], ["F", "2i", 0.5007, 0.7502, 0.9985]], "relaxed_in": "r²SCAN+U (U = 1 eV on Cr)", "before_relaxation": {"source": "a calculated one from the Alexandria database", "space_group": "P-1", "cell": {"a": 4.228, "b": 5.85, "c": 8.215, "alpha": 85.42, "beta": 88.08, "gamma": 86.03}, "sites": [["Sr", "1a", 0, 0, 0], ["Pb", "2i", 0.4842, 0.4842, 0.2547], ["Cr", "1b", 0, 0, 0.5], ["F", "2i", 0.0323, 0.3126, 0.7749], ["F", "2i", 0.0387, 0.1677, 0.2758], ["F", "2i", 0.3897, 0.7777, 0.4693], ["F", "2i", 0.4981, 0.752, 0.9938]]}}, "notes_on_the_results": {"notes": ["Through its 8 F, Sr shares edges with 2 Sr and 8 Pb, and corners with 2 Cr. Through its 8 F, Pb shares edges with 4 Sr, 4 Pb and 1 Cr, and corners with 2 Cr. Through its 4 F, Cr shares edges with 2 Pb, and corners with 2 Sr and 4 Pb.", "The magnetic order is undecided, since the lowest states are too close to rank with confidence.", "Occupations of the d shells' natural orbitals, out of 1 for each spin, with U = 1 eV on Cr: Cr, majority 0.99 × 2, 0.98, 0.93, 0.19 and minority 0.14, 0.06, 0.04 × 2, 0.03.", "The electrons with a U may settle in several states, and this is the lowest that a search found in this cell.", "The band gap runs from the top of the valence bands at the zone-boundary point k = (0, 0, 0.5) in the majority spin to the bottom of the conduction bands at the zone-boundary point k = (0, 0.5, 0) in the other. The least direct gap within one spin lies at Γ. Here k is in the reciprocal axes of the conventional cell."]}, "run_times": {"relaxation_and_ground_state": ["The learned potential PET-OMat, first guess at the structure, which DFT may not use (12 atoms): 5 s on 4 vCPUs (AMD EPYC).", "r²SCAN+U single point, 8 runs (12 atoms, spin-polarised): from 12 s (30 k-points, light settings) to 23 s (64 k-points, light settings) on 4 vCPUs (Intel Xeon), summing to 2.4 min.", "r²SCAN+U single point, 8 runs (spin-polarised, light settings): from 4 s to 16 s (both of those: 24 atoms, 24 k-points) on 16 vCPUs, summing to 69 s.", "r²SCAN+U search for the lowest filling of the orbitals, 2 runs (12 atoms, spin-polarised, light settings): 15 s (18 k-points) and 16 s (12 k-points) on 4 vCPUs (Intel Xeon).", "r²SCAN+U relaxation, 5 runs (spin-polarised): from 9 s (12 atoms, 48 k-points, 8 steps) to 70 s (48 atoms, 56 k-points, 2 steps) on 16 vCPUs, summing to 2.7 min.", "r²SCAN+U single point with band energies, 3 runs (12 atoms, 224 k-points, spin-polarised): from 18 s (bands at 15 k-points) to 31 s (bands at 174 k-points) on 16 vCPUs (Intel Xeon), summing to 75 s.", "r²SCAN+U single point with band energies (12 atoms, 36 k-points, bands at 18 k-points, spin-polarised): 24 s on 4 vCPUs (Intel Xeon).", "r²SCAN+U+SOC single point with band energies, 2 runs (12 atoms, 36 k-points): 20 s (bands at 18 k-points) and 24 s (with a search for the band edges over many further k-points) on 16 vCPUs (Intel Xeon).", "Together these used 1.8 vCPU-hours."]}}